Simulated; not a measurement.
{"formula": "C20H17F5N2O2", "space_group": "P1", "property": "Bader charges", "method": {"name": "r²SCAN+rVV10, with Bader's analysis of the density", "program": "our DFT code", "known_error": "In our tests on over 100 crystals, our DFT code's and VASP's mean charges of an element differed by 0.01 e in the median, and by about 0.3 e at most, in perchlorates, where our DFT code's match a calculation with all the electrons."}, "notes": ["Sites are numbered by element in the order of the structure's list, and are given only where an element's atoms differ by 0.05 e or more.", "A Bader charge is not an oxidation state: in a salt it's usually smaller, and in an alloy it also counts how the atoms share the space.", "Our own script averages the atoms' charges, and gives any maximum of the density on a bond between two like atoms of a non-metal or metalloid to those atoms.", "The remaining notes are on the crystal's structure and ground state.", "In a crystal of molecules, the gap in r²SCAN+rVV10 was typically 35 to 45% narrower than by G₀W₀ in our tests."], "caution": "The crystal's structure or ground state is in some doubt; see the notes after the results.", "values": {"mean_charges_e": {"C": 0.37, "H": 0.05, "O": -1.16, "N": -1.3, "F": -0.67}, "charges_of_unlike_sites_e": {"C1": -0.05, "C2": 0.41, "C3": 0.58, "C4": 0.44, "C5": 0.04, "C6": 0.03, "C7": 0.45, "C8": -0.04, "C9": 0.41, "C10": 0.63, "C11": -0.02, "C12": 0.65, "C13": -0.04, "C14": 0.57, "C15": 1.36, "C16": 1.35, "C17": -0.06, "C18": 0.64, "C19": -0.05, "C20": 0.09, "H1": 0.06, "H2": 0.06, "H3": 0.07, "H4": 0.06, "H5": 0.07, "H6": 0.06, "H7": 0.03, "H8": 0.05, "H9": 0.04, "H10": 0.06, "H11": 0.04, "H12": 0.07, "H13": 0.06, "H14": 0.02, "H15": 0.04, "H16": 0.05, "H17": 0.04}, "mean_basin_volumes_Å3": {"C": 8.5, "H": 6.5, "O": 12.9, "N": 15.8, "F": 15.0}}, "structure": {"cell": {"a": 5.772, "b": 6.657, "c": 11.336, "alpha": 101.12, "beta": 88.68, "gamma": 92.41}, "sites": [["C", "1a", 0, 0, 0], ["C", "1a", -0.0228, 0.9258, 0.558], ["C", "1a", -0.0375, 0.213, 0.3251], ["C", "1a", 0.0273, 0.521, 0.733], ["C", "1a", 0.0449, 0.9149, 0.4241], ["C", "1a", 0.4943, 0.1184, 0.8187], ["C", "1a", 0.5358, 0.5054, 0.5225], ["C", "1a", 0.5758, 0.8218, 0.9184], ["C", "1a", 0.577, 0.1046, 0.6865], ["C", "1a", 0.5449, 0.0433, 0.2387], ["C", "1a", 0.6451, 0.0115, 0.8914], ["C", "1a", 0.6221, 0.2286, 0.211], ["C", "1a", 0.7149, 0.7231, 0.9864], ["C", "1a", 0.6791, -0.0548, 0.3084], ["C", "1a", 0.7479, 0.8167, 0.5726], ["C", "1a", 0.8107, 0.2107, 0.6768], ["C", "1a", 0.8592, 0.0994, 0.9336], ["C", "1a", 0.8353, 0.3121, 0.2529], ["C", "1a", 0.9283, 0.8113, 0.0268], ["C", "1a", 0.8916, 0.0263, 0.3548], ["H", "1a", 0.0374, 0.7344, 0.0792], ["H", "1a", -0.0089, 0.6767, 0.7773], ["H", "1a", 0.049, 0.7542, 0.3801], ["H", "1a", 0.085, 0.5145, 0.6403], ["H", "1a", 0.113, 0.8433, 0.5929], ["H", "1a", 0.1652, 0.0707, 0.0317], ["H", "1a", 0.1598, 0.4581, 0.7814], ["H", "1a", 0.2207, 0.981, 0.4232], ["H", "1a", 0.3182, 0.0511, 0.8151], ["H", "1a", 0.4055, 0.5701, 0.4743], ["H", "1a", 0.4098, 0.7523, 0.8866], ["H", "1a", 0.4484, 0.1864, 0.646], ["H", "1a", 0.478, 0.5113, 0.6151], ["H", "1a", 0.4855, 0.2807, 0.8598], ["H", "1a", 0.5695, 0.3492, 0.4781], ["H", "1a", 0.6569, 0.577, 1.0078], ["H", "1a", 0.9144, 0.2486, 0.9154], ["O", "1a", 0.7518, 0.6181, 0.5198], ["O", "1a", 0.8125, 0.406, 0.7362], ["N", "1a", -0.0096, 0.1361, 0.6214], ["N", "1a", 0.5667, 0.8926, 0.6255], ["F", "1a", -0.0799, 0.4836, 0.2209], ["F", "1a", 0.1674, 0.3009, 0.3626], ["F", "1a", 0.3435, -0.0432, 0.1964], ["F", "1a", 0.4947, 0.3229, 0.1435], ["F", "1a", 0.5976, 0.7624, 0.3266]], "relaxed_in": "r²SCAN+rVV10", "starting_structure": "a measured one from the Crystallography Open Database"}, "ground_state": {"method": "r²SCAN+rVV10", "program": "our DFT code", "energy_above_hull_meV_per_atom": 336, "magnetic_order": "none"}, "notes_on_the_results": {"notes": ["The basins leave out 3% of the cell, where the density is under 0.001 electrons per bohr³.", "The remaining notes are on the crystal's structure and ground state.", "The crystal's relaxation moved far from the starting structure.", "Its volume ends 12% smaller and its cell's b ends 11% shorter than in the measured structure from which it began. The calculation leaves out thermal and zero-point expansion."]}, "run_times": {"this_property": ["Our DFT code, r²SCAN+rVV10 single point with Bader charges (46 atoms, 100 k-points): 36 s on 16 vCPUs (AMD EPYC)."]}}